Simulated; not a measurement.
{"formula": "CsKPuCl6", "space_group": "Cc", "property": "relaxed structure and formation energy", "method": {"name": "r²SCAN+U (U = 1 eV on Pu)", "program": "dft", "known_error": "On 18 oxides and halides of Np and Pu in our tests, each left out of the fit of its elements' energies, it missed measured formation enthalpies by 0.04 eV per atom on average, but, partly against estimated enthalpies, it put some halides 0.05 to 0.27 too low."}, "notes": ["A learned potential took the relaxation's first steps, and DFT finished it. No distortion of lower symmetry was looked for, except any that an order of spins or orbitals brings, so the crystal may be unstable against one.", "The values with spin–orbit coupling rest on a further run, with no atom moved and the spins started along c. All the others leave it out.", "The hull is built from a list of measured and predicted phases of these elements, in the same method. Most of those were relaxed by a learned potential and then loosely by DFT, which in a few left the potential's cell as it was.", "The energies of the metals with a U, and of O₂, F₂ and Cl₂, each have a shift that is fitted to measured formation enthalpies.", "The density takes Pu's mass number as 244.", "A label such as Cl1 counts that element's sites, in the structure's order.", "The formation energy is relative to bcc Cs, bcc K, Pu's fitted energy and Cl₂'s fitted energy.", "Our list of phases has no other structure of this formula, so none was compared.", "The moments on plutonium are the spins alone, without the orbital moment, which opposes the spin and is usually as large or larger. The real moments on plutonium, and their order, may be quite different, or they may vanish.", "Plutonium has no stable isotope, so this crystal is radioactive.", "The formation energy isn't corrected for spin–orbit coupling.", "In our tests on NpO₂ and PuO₂, the gap in r²SCAN+U was 0.9 to 1.4 eV too narrow (against the measured gaps in McCleskey et al., J. Appl. Phys. 113, 013515, 2013).", "r²SCAN+U can choose the wrong magnetic order, or give one to a crystal that really has none."], "caution": "Some of these results are doubtful; see the notes after them.", "values": {"formation_energy_eV_per_atom": -2.208, "energy_above_hull_meV_per_atom": 13, "band_gap_eV": 1.65, "gap_is_direct": false, "least_direct_gap_eV": 1.7, "density_g_per_cm3": 3.59, "volume_Å3_per_atom": 32.34, "magnetic_order": "ferromagnetic", "kind_of_order_is_decided_in_this_method": false, "net_moment_μB_per_formula_unit": 4.0, "band_gap_with_spin_orbit_eV": 1.57, "dimensions_of_bonding": 3, "is_polar": true, "nearest_neighbours_Å": {"Pu–Cl": 2.6, "K–Cl": 3.31, "Cs–Cl": 3.5}, "neighbours": {"Cs": "12 Cl at 3.50 to 4.05 Å [CsCl₁₂ cuboctahedron]", "K": "7 Cl (6 at 3.31 to 3.46 and 1 at 3.92 Å) [3 more Cl at 4.06 to 4.14 Å]", "Pu": "6 Cl (3 at 2.60 and 3 at 2.61 Å) [PuCl₆ octahedron, angles 83 to 97°]", "Cl1, Cl2 and Cl3": "1 Pu at 2.61 Å, 1 K at 3.31 to 3.36 Å and 2 Cs at 3.61 to 3.81 Å", "Cl4 and Cl6": "1 Pu at 2.60 Å, 1 K at 3.32 to 3.35 Å and 2 Cs (1 at 3.51 to 3.52 and 1 at 3.95 to 4.04 Å)", "Cl5": "1 Pu at 2.60 Å, 2 K at 3.46 and 3.92 Å and 2 Cs at 3.50 and 4.05 Å"}, "lowest_mixture_of_other_formulas": [{"formula": "Cs2PuCl6", "space_group": "P-3m1", "share_of_atoms": 0.5, "formation_energy_eV_per_atom": -2.257, "structure_is_from": "the Materials Project"}, {"formula": "K2PuCl6", "space_group": "P2_1/c", "share_of_atoms": 0.5, "formation_energy_eV_per_atom": -2.185, "structure_is_from": "Alexandria"}], "energy_above_that_mixture_meV_per_atom": 13}, "structure": {"cell": {"a": 7.436, "b": 13.118, "c": 11.935, "beta": 90.32}, "sites": [["Cs", "4a", 0, 0.0016, 0], ["K", "4a", 0.0029, 0.332, 0.2711], ["Pu", "4a", 0.0017, 0.3352, 0.8581], ["Cl", "4a", 0.0519, 0.166, 0.7476], ["Cl", "4a", 0.2175, 0.11, 0.2439], ["Cl", "4a", 0.2168, 0.4486, 0.7396], ["Cl", "4a", 0.2664, 0.2691, 0.9821], ["Cl", "4a", 0.2831, 0.2617, 0.4903], ["Cl", "4a", 0.4699, 0.0001, 0.4781]], "relaxed_in": "r²SCAN+U (U = 1 eV on Pu)", "before_relaxation": {"source": "a calculated one from the Alexandria database", "space_group": "P-31c", "cell": {"a": 7.79, "c": 14.109}, "sites": [["Cs", "2b", 0, 0, 0], ["K", "2c", "1/3", "2/3", 0.25], ["Pu", "2d", "2/3", "1/3", 0.25], ["Cl", "12i", 0.0543, 0.3977, 0.6438]]}}, "notes_on_the_results": {"notes": ["The crystal's relaxation moved far from the starting structure.", "The crystal's relaxation began in space group P-31c with 18 atoms in the primitive cell, and didn't keep that symmetry.", "The magnetic order is undecided, since the lowest states are too close to rank with confidence. The spins lie 7.4 Å or more apart and hardly couple, so they would be paramagnetic at all but the lowest temperatures.", "Occupations of the f shells' natural orbitals, out of 1 for each spin, with U = 1 eV on Pu: Pu, majority 0.99 × 4, 0.20, 0.18, 0.09 and minority 0.12, 0.11, 0.10, 0.04 × 2, 0.03, 0.00. These 5f orbitals are found without spin–orbit coupling, which would mix them, so the real states are combinations of them.", "The electrons with a U may settle in several states, and this is the lowest that a search found in this cell. The orbitals with a U have less symmetry than the starting structure, and the atoms were free to follow. An order of f orbitals can distort a crystal far more here than it really does.", "The band gap is indirect, from Γ to the zone-boundary point k = (0, 1, 0). Both edges of the gap belong to the majority spin. The least direct gap within one spin lies at Γ. Here k is in the reciprocal axes of the conventional cell."]}, "run_times": {"relaxation_and_ground_state": ["The learned potential PET-OMat, first guess at the structure, which DFT may not use (18 atoms): 6 s on 4 vCPUs (AMD EPYC).", "r²SCAN+U single point, 9 runs (18 atoms, spin-polarised): from 69 s (12 k-points, light settings) to 8.3 min (18 k-points, light settings) on 4 vCPUs (Intel Xeon), summing to 47 min.", "r²SCAN+U single point, 15 runs (spin-polarised, light settings): from 14 s (18 atoms, 48 k-points) to 5.6 min (36 atoms, 12 k-points) on 16 vCPUs, summing to 39 min.", "r²SCAN+U search for the lowest filling of the orbitals, 3 runs (18 atoms, spin-polarised, light settings): from 3.4 min (4 k-points) to 14 min (2×2×2 k-mesh) on 4 vCPUs (Intel Xeon), summing to 22 min.", "r²SCAN+U relaxation, unconverged (18 atoms, 18 k-points, spin-polarised, 30 steps): 33 min on 16 vCPUs (Intel Xeon).", "r²SCAN+U relaxation, with its SCF unconverged, 3 runs (18 atoms, spin-polarised): from 3.0 min to 8.6 min (both of those: 60 k-points) on 16 vCPUs, summing to 15 min.", "r²SCAN+U relaxation, 3 runs (18 atoms, spin-polarised): from 2.1 min (18 k-points, 4 steps) to 12 min (60 k-points, 2 steps) on 16 vCPUs, summing to 20 min.", "r²SCAN+U relaxation (18 atoms, 60 k-points, spin-polarised, 2 steps): 7.8 min on 32 vCPUs (Intel Xeon).", "r²SCAN+U single point with band energies, 3 runs (18 atoms, spin-polarised): from 19 s (12 k-points, bands at 13 k-points) to 2.8 min (60 k-points, bands at 46 k-points) on 16 vCPUs, summing to 5.2 min.", "r²SCAN+U+SOC single point with band energies (18 atoms, 12 k-points, bands at 13 k-points): 2.3 min on 16 vCPUs (AMD EPYC).", "Together these used 39 vCPU-hours."]}}